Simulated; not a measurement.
{"formula": "TlHgGaF6", "space_group": "P312", "property": "point defect", "of": {"defect": "La on Hg's site"}, "method": {"name": "r²SCAN supercell at one k-point, searched from several starting structures in PBEsol, corrected for its size, and set against HSE06's band edges", "program": "VASP 6.6.1, with our DFT code for the band edges and the permittivity, and pydefect 0.10.1 for the correction"}, "notes": ["Charges from +1 to −1 were calculated, in a supercell of 54 atoms whose images lie 9.9 Å apart. There, at one mean-value k-point, away from Γ, VASP relaxed nine defect structures with PBEsol, and then, with r²SCAN, the best at each charge that the defect held. A relaxation stops, often at its first step in the second functional, once it is predicted to gain under 4 meV more in the first or 8 meV in the second, and that gain is counted. One that runs out of steps may have up to 50 meV left. The size correction (after Kumagai and Oba) uses a static permittivity of 8.3 to 15.1 by axis.", "The band edges are HSE06's, by our DFT code, 3.9 eV apart. Aligned by the mean electrostatic potential, HSE06's valence-band top lies 0.43 eV below r²SCAN's, and its conduction-band bottom 0.48 eV above r²SCAN's, whose gap is 2.99 eV with the supercell's settings. These values leave out spin–orbit coupling, which narrows the ground state's gap by 0.03 eV. Unless it is said below, a deep level stays put while those edges move, so its depth changes by that edge's shift.", "Only the nearest neighbours are listed, so longer bonds may be left out.", "The remaining notes are on the crystal's structure and ground state.", "Without spin–orbit coupling, the gap in r²SCAN of a halide of Tl or Pb is typically about 10% too narrow."], "caution": "Some of these results are doubtful; see the notes after them.", "structure": {"cell": {"a": 5.726, "c": 5.65}, "sites": [["Tl", "1a", 0, 0, 0], ["Hg", "1d", "1/3", "2/3", 0.5], ["Ga", "1f", "2/3", "1/3", 0.5], ["F", "6l", 0.4016, 0.0525, 0.6914]], "relaxed_in": "r²SCAN", "starting_structure": "a calculated one from the Alexandria database"}, "values": {"stable_charges": null, "transition_levels": null, "formation_energy_with_fermi_level_at_valence_band_top_eV": null, "formation_energy_with_fermi_level_in_mid_gap_eV": null}, "ground_state": {"method": "r²SCAN", "program": "our DFT code", "energy_above_hull_meV_per_atom": 36, "magnetic_order": "none"}, "notes_on_the_results": {"notes": ["The defect's levels aren't settled, since at a charge of −1 the whole cell rearranged. Started from the same rearrangement, the perfect supercell gains nothing that matters in PBEsol, so the rearrangement is the defect's own, and reaches too far for this cell.", "The study goes on without counting those runs of the defect, so none of the numbers below is settled. That leaves no calculated state at a charge of −1, though one there may be stable. It may lie far lower, so any formation energy below may be far too high, and any charge beyond those that were calculated is a guess. As the Fermi level rises through the gap, the defect's charge goes from +1 to 0. (+1/0) lies 2.48 eV above the valence-band top and 1.41 eV below the conduction-band bottom. A missing state could only deepen the donor level.", "At a charge of +1, it has 6 F at 2.35 Å, where Hg had 6 F at 2.31 Å. At a charge of 0, with one unpaired electron and 63% of the atoms' spin on one Hg, it has 7 F at 2.35 to 2.46 Å, where Hg had 6 F at 2.31 Å, and 2 F atoms have moved 1.1 to 1.2 Å off their sites.", "Formation energy, not settled: 1.50 eV with the Fermi level in mid-gap (−0.45 eV at the valence-band top and 2.03 eV at the conduction-band bottom), under the conditions of growth that favour the defect most, with chemical potentials, counted from the elements at 0 K, of −11.65 eV for La and −0.59 eV for Hg, in equilibrium with solid HgF₂ from the Materials Project, solid HgF from the Materials Project and solid LaF₃ from the Materials Project. Where the energy is below zero, the defect would form until it had moved the Fermi level. These energies put the crystal 36 meV per atom above its competing phases of other formulas, so it is taken as level with them, which narrows the chemical potentials' range or fixes them.", "At a charge of 0 the defect can capture a hole from the valence-band top, which frees 2.48 eV. Its luminescence isn't settled, since its levels aren't, so these numbers are only for information. The atoms then move, by 16.3 amu^½ Å in mass-weighted distance, and give 1.57 eV to phonons, so the emission peaks at 0.92 eV. Of that relaxation, 0.38 eV is the correction for the cell's size, mostly for the ions' polarisation beyond it. The motion and its forces are only those within the cell. By the forces that set off that motion, the phonons' mean energy is 28 meV, and so the Huang–Rhys factor is 55. That makes the band 0.50 eV wide at half its height in the cold, and 0.70 eV at 300 K. The two states' parabolas cross 0.13 eV up, which is the classical barrier to capture without light. Any error in HSE06's gap passes into these energies.", "At a charge of −1 at least one starting structure didn't settle, or rearranged the whole cell, and is left out. Where La has a partly filled d or f shell, its levels are less sure, since r²SCAN misplaces such a shell.", "These further numbers aren't settled. A state at a charge of −1 isn't counted, since the whole cell rearranged. If it is counted, then by r²SCAN's own states, at +1, 0 and −1, (+1/−1) lies 1.82 eV above the valence-band top. The formation energy in mid-gap is then 1.24 eV, under the conditions of growth that favour the defect most."], "on_the_method": {"known_error": "Twenty donors' levels were 0.15 eV from measured ones on average, but the seven deeper than 0.1 eV were 0.4 off and the worst 1.4; formation energies were 0.5 eV off for Schottky and Frenkel pairs, nearly all in halides, and a like calculation of neutral oxygen vacancies was 0.8 eV off."}}, "run_times": {"this_property": ["Our DFT code, r²SCAN single point (9 atoms, 7×7×7 k-mesh): 8 s on 4 vCPUs (AMD EPYC).", "Our DFT code, HSE06 single point with band energies (9 atoms, 4×4×4 k-mesh, bands at 1 k-point): 15 s on 16 vCPUs (AMD EPYC).", "Our DFT code, r²SCAN single point with band energies (9 atoms, 5×5×5 k-mesh, bands at 4 k-points): 5 s on 4 vCPUs (AMD EPYC).", "Our DFT code, r²SCAN DFPT Γ-point phonons, permittivity and Born charges with their ground state (9 atoms, 4×4×4 k-mesh, further k-points of its own for the field's response): 11 s on 16 vCPUs (AMD EPYC).", "pydefect, finite-size charge corrections, 12 runs: 1 to 3 s each on 4 vCPUs (AMD EPYC), summing to 27 s.", "Its runs, timed or not, include those on the perfect crystal, and any on an element, but not those behind its hull of competing phases."]}}